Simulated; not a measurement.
{"formula": "C3H6N6O5", "space_group": "P2_1/c", "property": "Bader charges", "method": {"name": "r²SCAN+rVV10, with Bader's analysis of the density", "program": "our DFT code", "known_error": "In our tests on over 100 crystals, our DFT code's and VASP's mean charges of an element differed by 0.01 e in the median, and by about 0.3 e at most, in perchlorates, where our DFT code's match a calculation with all the electrons."}, "notes": ["Sites are numbered by element in the order of the structure's list, and are given only where an element's atoms differ by 0.05 e or more.", "A Bader charge is not an oxidation state: in a salt it's usually smaller, and in an alloy it also counts how the atoms share the space.", "Our own script averages the atoms' charges, and gives any maximum of the density on a bond between two like atoms of a non-metal or metalloid to those atoms.", "The remaining notes are on the crystal's structure and ground state.", "In a crystal of molecules, the gap in r²SCAN+rVV10 was typically 35 to 45% narrower than by G₀W₀ in our tests."], "structure": {"cell": {"a": 10.003, "b": 7.665, "c": 9.985, "beta": 103.55}, "sites": [["C", "4e", 0.1497, 0.1077, 0.0336], ["C", "4e", 0.253, 0.0319, 0.2368], ["C", "4e", 0.2784, 0.024, 0.3853], ["H", "4e", 0.0175, 0.7395, 0.0382], ["H", "4e", 0.0451, 0.1524, 0.8367], ["H", "4e", 0.3401, 0.5629, 0.3893], ["H", "4e", 0.3407, 0.5882, 0.2202], ["H", "4e", 0.4507, 0.7059, 0.3405], ["H", "4e", 0.4733, 0.4939, 0.3262], ["O", "4e", 0.093, 0.6476, 0.8559], ["O", "4e", 0.1467, 0.1344, 0.1664], ["O", "4e", 0.1882, 0.5736, 0.0656], ["O", "4e", 0.4028, 0.1314, 0.5919], ["O", "4e", 0.4492, 0.2182, 0.4006], ["N", "4e", 0.059, 0.1907, 0.9358], ["N", "4e", 0.1849, 0.5684, 0.9404], ["N", "4e", 0.2488, 0.0001, 0.0215], ["N", "4e", 0.3142, 0.5479, 0.6548], ["N", "4e", 0.3801, 0.1283, 0.4639], ["N", "4e", 0.4, 0.589, 0.3191]], "relaxed_in": "r²SCAN+rVV10", "starting_structure": "a measured one from the Crystallography Open Database"}, "values": {"mean_charges_e": {"C": 1.3, "H": 0.5, "O": -0.66, "N": -0.6}, "charges_of_unlike_sites_e": {"C1": 1.79, "C2": 1.23, "C3": 0.87, "O1": -0.55, "O2": -1.13, "O3": -0.54, "O4": -0.54, "O5": -0.54, "N1": -1.31, "N2": 0.23, "N3": -0.79, "N4": -0.79, "N5": 0.22, "N6": -1.18}, "mean_basin_volumes_Å3": {"C": 5.9, "H": 2.6, "O": 15.0, "N": 12.2}}, "ground_state": {"method": "r²SCAN+rVV10", "program": "our DFT code", "energy_above_hull_meV_per_atom": 468, "magnetic_order": "none"}, "notes_on_the_results": {"notes": ["The basins leave out 2% of the cell, where the density is under 0.001 electrons per bohr³."]}, "run_times": {"this_property": ["Our DFT code, r²SCAN+rVV10 single point with Bader charges (80 atoms, 54 k-points): 69 s on 16 vCPUs (Intel Xeon)."]}}